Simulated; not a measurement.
{"title": "Diffusion of Os through Zr, by vacancies", "series": ["Guests in Zr, on the host's site", "Os in elemental metals, on the host's site"], "method": "Plane-wave PAW DFT in our DFT code, in a neutral periodic cell of the ideal crystal, of fixed size, at 0 K, with no zero-point energy or spin–orbit coupling. The learned potential PET-MAD-S 1.6 proposed starting structures, and gives none of the values. r²SCAN relaxed them with quicker settings: a 2×2×2 k-mesh, a smearing of 0.2 eV, coarser grids, larger cores for a host's late metals, and plane waves that fade out around 390 eV. r²SCAN's energies are single points at those structures, on a 5×5×4 mesh (interpolated from a coarser one) with that cutoff at 570 eV and a search for lower electronic and magnetic states, and are extrapolated from a smearing of 0.1 eV to none. PBEsol, RPBE and optB86b-vdW gave single points on the coarse mesh, with spin only where r²SCAN has moments and with those structures stretched to each one's own lattice, and take r²SCAN's correction for the mesh.", "search": "The potential found 13 forms and tried 90 paths between them. r²SCAN then made 31 relaxations, screened the saddles that could matter by single points, and made 26 climbing-image elastic bands, from bent starts. No saddle's vibrations were calculated. The search allows one vacancy, within 5.8 Å of the guest, and at most one host atom on a wrong site, so it leaves out clusters of vacancies. This is diffusion through the perfect lattice, while in a real film grain boundaries are often much faster.", "definitions": "The migration barrier is the highest saddle of the lowest path found on which the guest can travel without end, over the defect's lowest form. The pair has to travel as a whole, so the vacancy must also get round the guest, or leave it and come back. A binding energy is positive where the two attract. The activation energies are the highest saddle over the lone guest on its site, with and without the cost of making the vacancy, and hold at low temperature while few guests are paired. But where a vacancy costs less than the binding energy, most guests on these sites are paired in equilibrium, so the one with equilibrium vacancies counts from the pair, and equals the migration barrier. Clusters aren't allowed for. A guest that prefers another sort of site has to pay that difference too. A removed host atom joins the host. A relaxation volume is by how much the defect would swell the crystal at a fixed shape (which the bulk modulus also assumes), and directions are on the conventional cell's three axes.", "known_errors": "Against measurements, the main method's activation energies were 7% off on average (0.23 eV, and at worst 32% too low, for Pt in Pt) for self-diffusion in 9 metals, and 6% off on average (0.22 eV, and at worst 17% too high, for Al in Zr) for 14 solutes in Ni, W, Ti and Zr. Differences between guests in one host were off by 0.28 eV, which is 74% of their mean size, and 10 of the 11 over 0.3 eV had the right sign. That misses our mark for the differences. The barrier wasn't checked apart from the other terms. In tests, a final mesh 1.6 times as dense moved 9 barriers by 0.01 eV on average (0.4% of their size, and 0.03 eV at most), and 21 vacancies' formation energies by 0.03 eV on average (1.4% of their size, and 0.13 eV at most). Cells of twice the size moved 14 barriers by 0.09 eV on average (3.0% of their size, and 0.39 eV at most), and 12 vacancies' formation energies by 0.07 eV on average (2.3% of their size, and 0.29 eV at most). VASP in our DFT code's place moved 7 barriers by 0.01 eV on average (0.3% of their size, and 0.02 eV at most), and 4 vacancies' formation energies by 0.01 eV on average (0.3% of their size, and 0.02 eV at most). The search can miss a lower path or form. Of 53 routes that a test searched again, twice as hard and with other potentials, 4 ended with a saddle or a resting form over 0.1 eV lower, and 2 with one that much higher, by up to 23% of the barrier. Binding energies are less sure in proportion. The denser mesh moved 7 of them by 0.03 eV on average (9% of their size, and 0.06 eV at most), and the larger cells moved 10 by 0.04 eV (10%, and 0.14 eV at most).", "host": {"name": "Zr", "structure": "hexagonal close-packed", "space_group": "P6_3/mmc (194)", "r²SCAN lattice constants, Å": [3.245, 3.245, 5.155], "r²SCAN bulk modulus, GPa": 95, "supercell": "96 sites, at least 12.98 Å from their images"}, "values": {"migration barrier, eV": {"r²SCAN": 1.18, "PBEsol": 1.23, "RPBE": 1.0, "optB86b-vdW": 1.16}, "vacancy's formation energy, eV": {"r²SCAN": 2.29, "PBEsol": 2.18, "RPBE": 2.05, "optB86b-vdW": 2.17}, "activation energy with equilibrium vacancies, eV": {"r²SCAN": 3.12, "PBEsol": 2.99, "RPBE": 2.78, "optB86b-vdW": 2.94}, "binding energy of the lowest pair, eV": {"r²SCAN": 0.36, "PBEsol": 0.42, "RPBE": 0.27, "optB86b-vdW": 0.39}, "activation energy at a fixed concentration of vacancies, eV": {"r²SCAN": 0.83, "PBEsol": 0.81, "RPBE": 0.73, "optB86b-vdW": 0.77}, "the path's highest hop that moves the guest": {"in which": "the guest moves 3.88 Å", "its top over the lowest pair, eV": {"r²SCAN": 1.18, "PBEsol": 1.23, "RPBE": 1.0, "optB86b-vdW": 1.16}}, "directions": "That barrier is for travel within the (0 0 1) plane or any equivalent. A vacancy that goes further than 5.8 Å from the guest wasn't tried, and might open more directions at that barrier.", "migration barrier in all three dimensions (an upper bound), eV": {"r²SCAN": 1.42, "PBEsol": 1.37, "RPBE": 1.19, "optB86b-vdW": 1.3}, "agreement": "r²SCAN, PBEsol, RPBE and optB86b-vdW put the migration barrier from 1.00 to 1.23 eV, a spread of 19% of r²SCAN's value."}, "rates": {"about": "Each is log₁₀ of a rate in s⁻¹, as ν exp(−E/kT) with that functional's energy. ν is 1.4 THz, the frequency in a sine-shaped well of the limiting hop's r²SCAN height, length and mass. That leaves out the entropy and the number of equivalent hops, which can add two or more decades, and an error of 0.1 eV is 0.75 decades at 400 °C.", "one pair's passages over the highest saddle": {"100 °C": {"r²SCAN": -3.8, "PBEsol": -4.5, "RPBE": -1.4, "optB86b-vdW": -3.5}, "400 °C": {"r²SCAN": 3.3, "PBEsol": 2.9, "RPBE": 4.6, "optB86b-vdW": 3.4}, "800 °C": {"r²SCAN": 6.6, "PBEsol": 6.4, "RPBE": 7.4, "optB86b-vdW": 6.7}}, "one guest atom's, with equilibrium vacancies": {"100 °C": {"r²SCAN": -30.0, "PBEsol": -28.2, "RPBE": -25.4, "optB86b-vdW": -27.6}, "400 °C": {"r²SCAN": -11.2, "PBEsol": -10.2, "RPBE": -8.7, "optB86b-vdW": -9.9}, "800 °C": {"r²SCAN": -2.5, "PBEsol": -1.9, "RPBE": -0.9, "optB86b-vdW": -1.7}}}, "the lowest form, in r²SCAN": {"form": "The guest is on a site of Zr, 0.54 Å from its centre. Empty site: Zr (3.5 Å from the guest).", "guest's nearest atoms' distances, Å": {"Zr": [2.81, 2.81, 2.83, 2.83, 2.89, 2.89, 3.16, 3.17, 3.43, 3.43, 3.53]}, "guest's moment, μB": 0.0, "relaxation volume, Å³": -26.1, "atoms around the guest (x y z from it, Å)": "Zr -1.17 2.55 0.03; Zr -2.80 -0.26 0.03; Zr 0.72 1.38 2.36; Zr -0.84 -1.31 2.37; Zr -1.01 -1.23 -2.41; Zr 0.55 1.49 -2.41; Zr 1.67 -2.68 0.18; Zr 3.16 -0.10 0.18; Zr -1.25 -3.20 -0.01; Zr 2.14 2.68 -0.01"}, "the highest saddle, in r²SCAN": {"on a hop in which": "the guest moves 3.88 Å", "guest's nearest atoms' distances, Å": {"Zr": [2.55, 2.65, 2.74, 2.76, 3.24, 3.26]}, "guest's moment, μB": 0.0, "relaxation volume, Å³": -18.7, "atoms around the guest (x y z from it, Å)": "Zr 0.03 2.45 0.68; Zr 0.03 -1.56 -2.14; Zr -1.55 1.21 -1.91; Zr 1.61 1.21 -1.89; Zr 0.03 -1.39 2.92; Zr 0.03 -3.22 0.50; Zr -1.62 1.36 3.16; Zr 1.69 1.36 3.16"}, "path": {"about": "Energies here are r²SCAN's with the quicker settings, over form A, which is the lowest with the final ones. These hops can be repeated without end, and each round advances the guest by 3.24 Å along [1 1 0] on average.", "forms": {"A": {"energy, eV": 0.0, "form": "The guest is on a site of Zr, 0.54 Å from its centre. Empty site: Zr (3.5 Å from the guest)."}, "B": {"energy, eV": 0.27, "form": "The guest is on a site of Zr, 0.64 Å from its centre. Empty or shared sites: Zr (3.5 Å from the guest), Zr (3.8 Å from the guest). An atom of Zr (3.0 Å from the guest) lies off the sites, 2.98 Å from an atom of Zr."}, "C": {"energy, eV": 0.02, "form": "The guest is on a site of Zr, 0.62 Å from its centre. Empty or shared sites: Zr (3.3 Å from the guest), Zr (3.8 Å from the guest). An atom of Zr lies off the sites, 2.77 Å from the guest."}, "D": {"energy, eV": 0.16, "form": "The guest is on a site of Zr, 0.68 Å from its centre. Empty site: Zr (3.8 Å from the guest)."}, "E": {"energy, eV": 0.24, "form": "The guest is on a site of Zr, 0.67 Å from its centre. Empty site: Zr (4.0 Å from the guest)."}}, "hops": [{"from": "A", "to": "B", "in which": "the guest moves 0.9 Å", "top, eV": 0.34}, {"from": "B", "to": "C", "in which": "an atom of Zr moves 2.63 Å, an atom of Zr moves 1.12 Å and the guest moves 1.06 Å", "top, eV": 0.36}, {"from": "C", "to": "D", "in which": "the guest moves 3.88 Å", "top, eV": 1.22}, {"from": "D", "to": "E", "in which": "an atom of Zr moves 3.16 Å and the guest moves 1.12 Å", "top, eV": 1.05}, {"from": "E", "to": "D", "in which": "an atom of Zr moves 3.16 Å and the guest moves 1.12 Å", "top, eV": 1.05}, {"from": "D", "to": "C", "in which": "the guest moves 3.88 Å", "top, eV": 1.22}, {"from": "C", "to": "B", "in which": "an atom of Zr moves 2.63 Å, an atom of Zr moves 1.12 Å and the guest moves 1.06 Å", "top, eV": 0.36}, {"from": "B", "to": "A", "in which": "the guest moves 0.9 Å", "top, eV": 0.34}]}, "run_times": ["r²SCAN relaxation of the perfect supercell, in our DFT code (96 atoms): 91 s on 16 vCPUs (AMD EPYC).", "r²SCAN single points at the full cutoff, on the fine mesh with a search for lower electronic states, and on the coarse mesh, in our DFT code, 9 runs (95 to 96 atoms): 48 to 96 s each on one H100.", "single points in PBEsol, RPBE, optB86b-vdW, in our DFT code, 4 runs (95 to 96 atoms): 13 to 68 s each on one H100.", "relaxations of a reference crystal or molecule in each functional, in our DFT code, 4 runs (2 atoms): 12 to 30 s each on 8 vCPUs (AMD EPYC, Intel Xeon).", "a search for forms and paths with the learned potential PET-MAD-S 1.6, which only proposes structures (95 atoms): 732 s on 8 vCPUs (Intel Xeon).", "a stretch of the search for the lowest path, which is many r²SCAN relaxations and elastic bands, in our DFT code (95 atoms): 1,579 s on one H100.", "a search for single sites' forms with the learned potential PET-MAD-S 1.6, which only proposes structures, 2 runs (95 to 96 atoms): 91 to 129 s each on 4 vCPUs (AMD EPYC).", "r²SCAN relaxations of one site, in our DFT code, 2 runs (95 to 96 atoms): 86 to 512 s each on 8 vCPUs (AMD EPYC, AMD EPYC 9755)."]}